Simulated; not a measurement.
{"formula": "TaMo3", "space_group": "Immm", "property": "electric field gradients and quadrupole couplings", "method": {"name": "r²SCAN", "program": "dft", "known_error": "In our tests on 74 crystals, 83 quadrupole couplings of various elements lay typically 10% from the measured ones, and within 25% four times in five, though small ones can be far off."}, "notes": ["The gradients are for atoms at rest. Vzz is the tensor's principal value of largest size. A coupling is the size of eQVzz/h, for the isotope's tabulated quadrupole moment Q (Stone, IAEA, INDC(NDS)-0833, 2021). A site's number counts its element's sites in the structure's order.", "Spin–orbit coupling is left out, which can move the gradients at and beside Ta. In our tests it moved some heavy elements' by next to nothing, and Bi's in Bi₂Se₃ by over half."], "caution": "Some of these results are doubtful; see the notes after them.", "values": {"sites": {"Ta": {"Vzz_1e21_V_per_m2": -1.93, "asymmetry": 0.33, "isotope": "181Ta", "quadrupole_coupling_size_MHz": 148, "highest_NQR_line_MHz": 31.4}, "Mo1": {"Vzz_1e21_V_per_m2": -1.03, "asymmetry": 0.51, "Vzz_axis": "along a", "isotope": "95Mo", "quadrupole_coupling_size_MHz": 0.547, "highest_NQR_line_MHz": 0.157}, "Mo2": {"Vzz_1e21_V_per_m2": 0.91, "asymmetry": 0.54, "Vzz_axis": "along a", "isotope": "95Mo", "quadrupole_coupling_size_MHz": 0.482, "highest_NQR_line_MHz": 0.137}}}, "structure": {"cell": {"a": 3.184, "b": 4.501, "c": 9.013}, "sites": [["Ta", "2a", 0, 0, 0], ["Mo", "2c", 0.5, 0.5, 0], ["Mo", "4j", 0.5, 0, 0.2538]], "relaxed_in": "r²SCAN", "starting_structure": "a calculated one, made by putting other elements into a structure from the Materials Project or the Crystallography Open Database and relaxing it with the learned potential PET-OMat"}, "ground_state": {"method": "r²SCAN", "program": "dft", "energy_above_hull_meV_per_atom": 10, "magnetic_order": "none"}, "notes_on_the_results": {"notes": ["At Mo1, a coarser mesh of k-points changes the gradient by 5%.", "By Löwdin's projections, Mo1's d orbitals hold 5.33 electrons, and dxy + dx²−y² − (dxz + dyz)/2 − dz² is −0.01, with z along the axis of Vzz; Mo2's d orbitals hold 5.26 electrons, and dxy + dx²−y² − (dxz + dyz)/2 − dz² is +0.01, with z along the axis of Vzz. These counts move charge from anions to cations, so they compare only between sites with like neighbours, and to about 0.03 electron. A positive imbalance makes Vzz more positive, but uneven p orbitals, which aren't counted, often outweigh it.", "At Ta, a coarser mesh of k-points may change the gradient by up to a quarter, or by 0.04 × 10²¹ V/m² where it is small.", "The remaining notes are on the crystal's structure and ground state.", "Another structure of this formula, one from Alexandria in space group Imma, lies 8 meV per atom below the crystal."]}, "run_times": {"this_property": ["r²SCAN single point with electric field gradients, 2 runs (4 atoms): 10 s (6,561 k-points) and 22 s (16,000 k-points) on 16 vCPUs (AMD EPYC).", "r²SCAN single point (4 atoms, 3,456 k-points): 48 s on 4 vCPUs (Intel Xeon).", "Together these used 12 vCPU-minutes."]}}